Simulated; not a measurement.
{"formula": "Ba3OSeS", "space_group": "P2_1/m", "property": "electric field gradients and quadrupole couplings", "method": {"name": "r²SCAN+rVV10", "program": "dft", "known_error": "In our tests on 74 crystals, 83 quadrupole couplings of various elements lay typically 10% from the measured ones, and within 25% four times in five, though small ones can be far off."}, "notes": ["The gradients are for atoms at rest. Vzz is the tensor's principal value of largest size. A coupling is the size of eQVzz/h, for the isotope's tabulated quadrupole moment Q (Stone, IAEA, INDC(NDS)-0833, 2021). A site's number counts its element's sites in the structure's order.", "The remaining notes are on the crystal's structure and ground state.", "The gap in r²SCAN+rVV10 is typically 20 to 30% too narrow, by our tests."], "caution": "Some of these results are doubtful; see the notes after them.", "structure": {"cell": {"a": 9.247, "b": 4.479, "c": 9.957, "beta": 101.39}, "sites": [["Ba", "2e", 0.0775, 0.25, 0.3385], ["Ba", "2e", 0.3289, 0.25, 0.986], ["Ba", "2e", 0.596, 0.25, 0.3416], ["O", "2e", 0.5929, 0.25, 0.1017], ["Se", "2e", 0.686, 0.25, 0.719], ["S", "2e", 0.1564, 0.25, 0.6499]], "relaxed_in": "r²SCAN+rVV10", "starting_structure": "a calculated one from the Alexandria database"}, "values": {"sites": {"Ba1": {"Vzz_1e21_V_per_m2": 15.0, "asymmetry": 0.05, "isotope": "137Ba", "quadrupole_coupling_size_MHz": 85.4, "highest_NQR_line_MHz": 42.7}, "Ba2": {"Vzz_1e21_V_per_m2": -14.6, "asymmetry": 0.84, "isotope": "137Ba", "quadrupole_coupling_size_MHz": 83.2, "highest_NQR_line_MHz": 46.3}, "Ba3": {"Vzz_1e21_V_per_m2": -7.17, "asymmetry": 0.54, "isotope": "137Ba", "quadrupole_coupling_size_MHz": 40.9, "highest_NQR_line_MHz": 21.4}, "O": {"Vzz_1e21_V_per_m2": -1.2, "asymmetry": 0.37, "Vzz_axis": "along c (towards a neighbouring Ba)", "isotope": "17O", "quadrupole_coupling_size_MHz": 0.746, "highest_NQR_line_MHz": 0.218}, "Se": {"Vzz_1e21_V_per_m2": 6.42, "asymmetry": 0.12}, "S": {"Vzz_1e21_V_per_m2": 1.34, "asymmetry": 0.39, "isotope": "33S", "quadrupole_coupling_size_MHz": 2.25, "highest_NQR_line_MHz": 1.15}}}, "ground_state": {"method": "r²SCAN+rVV10", "program": "dft", "energy_above_hull_meV_per_atom": 104, "magnetic_order": "none"}, "notes_on_the_results": {"notes": ["By Löwdin's projections, O's p orbital along the axis of Vzz holds 1.66 electrons, and the two across it 1.64 each on average. These counts move charge from anions to cations, so they compare only between sites with like neighbours, and to about 0.03 electron. In our tests an imbalance of under 0.2 electron followed the gradient poorly.", "Where the asymmetry is near 1, Vzz's sign and axis say little."]}, "run_times": {"this_property": ["r²SCAN+rVV10 single point with electric field gradients (12 atoms, 100 k-points): 13 s on 16 vCPUs (AMD EPYC).", "r²SCAN+rVV10 single point (12 atoms, 100 k-points): 13 s on 16 vCPUs (AMD EPYC).", "Together these used 6.9 vCPU-minutes."]}}